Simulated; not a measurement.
{"formula": "La4Ag2N", "space_group": "P2_1/m", "property": "plasma frequency and Fermi velocity", "method": {"name": "r²SCAN", "program": "The DFT code and BoltzTraP2 26.3.1", "known_error": "In our tests on 28 metals, its plasma frequencies missed the measured ones by 13% in the median and were mostly too high, most of all in the magnets Fe and FeSn, at 1.7 and 2.6 times the measured."}, "notes": ["BoltzTraP2 interpolated the bands from 16772 irreducible k-points. The sums over the Fermi surface are at 300 K, without spin–orbit coupling. The plasma frequency is Drude's, unscreened. All electrons are taken to have one mean free path λ, which isn't calculated. Correlations that make electrons heavier are left out.", "These are the figures of the magnetic order that is given, and can change much with that order."], "caution": "The crystal's structure or ground state is in some doubt; see the notes after the results.", "structure": {"cell": {"a": 7.309, "b": 7.349, "c": 8.234, "beta": 106.57}, "sites": [["La", "2e", 0.0847, 0.25, 0.3833], ["La", "2e", 0.0854, 0.25, 0.9109], ["La", "4f", 0.482, 0.0062, 0.2434], ["Ag", "2e", 0.7302, 0.25, 0.062], ["Ag", "2e", 0.7383, 0.25, 0.5548], ["N", "2e", 0.2587, 0.25, 0.1911]], "relaxed_in": "r²SCAN", "starting_structure": "a calculated one from the Alexandria database"}, "values": {"plasma_frequency_eV": 2.05, "rms_fermi_velocity_1e5_m_per_s": 2.6, "resistivity_times_mean_free_path_1e-16_ohm_m2": 33.1, "lowest_plasma_frequency_eV": 1.35, "highest_plasma_frequency_eV": 2.52, "resistivity_times_mean_free_path_along_best_axis_1e-16_ohm_m2": 22.6, "resistivity_times_mean_free_path_along_worst_axis_1e-16_ohm_m2": 63.4, "spin_polarisation_of_current_percent": -21}, "ground_state": {"method": "r²SCAN", "program": "dft", "energy_above_hull_meV_per_atom": 71, "magnetic_order": "ferromagnetic", "kind_of_order_is_decided_in_this_method": false}, "notes_on_the_results": {"notes": ["The plasma frequency is 2.52 eV along b, 2.10 along c and 1.35 normal to the bc plane, with a root mean square of 2.05.", "The resistivity times λ is 22.6 × 10⁻¹⁶ Ω m² along b, 32.5 along c and 63.4 normal to the bc plane, with a harmonic mean of 33.1.", "The mean plasma frequency is 1.29 eV for the majority spin and 1.59 eV for the minority spin, which add in squares. In these sums the two spins have 0.40 and 0.32 states per eV and atom, with root-mean-square velocities of 2.19 and 3.04 × 10⁵ m/s. With one relaxation time, the current's spin polarisation is 21%, in favour of the minority spin.", "The remaining notes are on the crystal's structure and ground state.", "Another structure of this formula, one from Alexandria in space group C2/m, lies 58 meV per atom below the crystal.", "The magnetic order is undecided, since a rougher run with opposed spins, which are slight within the atomic spheres, ended near or below parallel spins and wasn't followed up. DFT often gives a metal weak moments that the real one lacks, so this one's may not be real."]}, "run_times": {"this_property": ["r²SCAN single point with band energies, 70 runs (14 atoms, 252 k-points, spin-polarised): from 66 s (bands at 352 k-points) to 9.4 min (bands at 480 k-points) on 16 vCPUs, summing to 4.1 h.", "BoltzTraP2, band interpolation and Boltzmann transport, 5 runs (14 atoms, 19 bands): from 4 s (390 irreducible k-points) to 69 s (2,790 irreducible k-points) on 4 vCPUs (AMD EPYC), summing to 94 s.", "BoltzTraP2, band interpolation and Boltzmann transport, 2 runs (14 atoms, 19 bands): 4.2 min (7,965 irreducible k-points) and 17 min (16,772 irreducible k-points) on 32 vCPUs.", "Together these used 77 vCPU-hours."]}}